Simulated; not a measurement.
{"formula": "Sb2Te3", "space_group": "R-3m", "property": "point defect", "of": {"defect": "Te on Sb's site"}, "method": {"name": "r²SCAN+rVV10 supercell at one k-point, searched from several starting structures in PBEsol, corrected for its size, and set against HSE06's band edges, with the energies of the states that are stable or nearly so from a larger supercell of 95 atoms", "program": "VASP 6.6.1, with our DFT code for the band edges and the permittivity, and pydefect 0.10.1 for the correction", "known_error": "This sort of defect wasn't checked systematically, but donors' levels deeper than 0.1 eV were 0.4 eV from measured ones on average, and anion vacancies' 0.6 eV; formation energies were 0.5 eV off for Schottky and Frenkel pairs, nearly all in halides, and a like calculation of neutral oxygen vacancies was 0.8 eV off; those tests had no larger supercell."}, "notes": ["The remaining notes are on the crystal's structure and ground state.", "The ground state's two gaps alone don't show whether spin–orbit coupling has inverted the bands.", "Without spin–orbit coupling, a narrow gap in r²SCAN+rVV10 of a compound of Sb, Te, Hg or Tl can be too wide as well as too narrow.", "With spin–orbit coupling a gap in r²SCAN+rVV10 is usually too narrow, unless the bands are inverted, so it needn't be nearer the real one than the gap without."], "caution": "Some of these results are doubtful; see the notes after them.", "values": {"host_band_gap_eV": 0.43, "stable_charges": [1, -1], "transition_levels": [{"charges": "+1/-1", "above_valence_band_eV": 0.1, "below_conduction_band_eV": 0.33}], "formation_energy_with_fermi_level_at_valence_band_top_eV": {"+1": 0.5, "-1": 0.71}, "formation_energy_with_fermi_level_in_mid_gap_eV": 0.49, "growth_for_these_energies": {"favours_the_defect": "most", "chemical_potentials_from_elements_at_0_K_eV": {"Te": 0.0, "Sb": -0.33}, "in_equilibrium_with": ["elemental Te"]}, "opposite_growth": {"chemical_potentials_from_elements_at_0_K_eV": {"Te": -0.22, "Sb": 0.0}, "in_equilibrium_with": ["elemental Sb"], "adds_to_formation_energy_eV": 0.56}}, "structure": {"cell": {"a": 4.284, "c": 30.999}, "sites": [["Sb", "6c", 0, 0, 0.3971], ["Te", "3a", 0, 0, 0], ["Te", "6c", 0, 0, 0.2148]], "relaxed_in": "r²SCAN+rVV10", "starting_structure": "a measured one from the Crystallography Open Database"}, "ground_state": {"method": "r²SCAN+rVV10", "program": "our DFT code", "energy_above_hull_meV_per_atom": 0, "magnetic_order": "none"}, "notes_on_the_results": {"notes": ["Charges from +1 to −1 were calculated, in a supercell of 50 atoms whose images lie 11.3 Å apart. There, at one mean-value k-point, away from Γ, VASP relaxed 14 defect structures with PBEsol, and then, with r²SCAN+rVV10, the best at each charge that the defect held. A relaxation stops, often at its first step in the second functional, once it is predicted to gain under 4 meV more in the first or 8 meV in the second, and that gain is counted. One that runs out of steps may have up to 50 meV left. The size correction (after Kumagai and Oba) uses a static permittivity of 26 to over 200 by axis, from our DFT code's perturbation theory with r²SCAN. That functional gives this crystal a direct gap of only 0.31 eV, so the permittivity is a rough one, from a coarse k-mesh that avoids the points of high symmetry.", "Aligned by the mean electrostatic potential, HSE06's valence-band top lies 0.12 eV below r²SCAN+rVV10's, and its conduction-band bottom 0.04 eV above r²SCAN+rVV10's, whose gap is 0.28 eV with the supercell's settings. These values leave out spin–orbit coupling, which narrows the ground state's gap by 0.20 eV. Unless it is said below, a deep level stays put while those edges move, so its depth changes by that edge's shift.", "With r²SCAN+rVV10, VASP also relaxed the states that are stable or nearly so in a larger supercell, of 95 atoms whose images lie 14.9 Å apart, and corrected them likewise. That changed their energies by +0.03 eV at +1, +0.07 eV at 0 and −0.05 eV at −1. The results include those changes, while the structures and any other state's energy are the first cell's. Counting from the valence-band top, the first cell alone gave (+1/−1) at 0.15 eV.", "The level (+1/−1) takes more than one electron at once (negative U), and there the charge 0 lies 0.10 eV higher by a hydrogen-like estimate.", "At a charge of +1, it has 6 Te at 2.99 to 3.15 Å, where Sb had 6 Te at 3.00 to 3.17 Å. At a charge of −1, it has 3 Te at 2.90 to 2.95 Å, where Sb had 6 Te at 3.00 to 3.17 Å, and lies 1.5 Å off the site.", "The level (+1/−1) lies so near the valence-band top that the charge +1 may not be stable. Only the nearest neighbours are listed, so longer bonds may be left out.", "The remaining notes are on the crystal's structure and ground state.", "Learned potentials relaxed some other structures of this formula and put them higher, and DFT didn't calculate them, so one may still be lower."]}, "run_times": {"this_property": ["Our DFT code, r²SCAN single point, 2 runs (5 atoms): 3 s (64 k-points) and 5 s (338 k-points) on 4 vCPUs (AMD EPYC 9R45).", "Our DFT code, r²SCAN single point with band energies (5 atoms, 169 k-points, bands at 88 k-points): 3 s on 16 vCPUs (Intel Xeon).", "Our DFT code, r²SCAN single point with band energies, 4 runs (5 atoms): from 3 s (121 k-points, bands at 4 k-points) to 5 s (169 k-points, bands at 23 k-points) on 4 vCPUs, summing to 16 s.", "Our DFT code, HSE06 single point with band energies (5 atoms, 100 k-points, bands at 8 k-points): 64 s on 16 vCPUs (AMD EPYC).", "Our DFT code, r²SCAN DFPT permittivity and Born charges with their ground state (5 atoms, 50 k-points): 73 s on 4 vCPUs (AMD EPYC).", "Our DFT code, r²SCAN DFPT Γ-point phonons with their ground state (5 atoms, 50 k-points): 2.5 min on 4 vCPUs (AMD EPYC).", "pydefect, finite-size charge corrections, 14 runs: 2 to 3 s each on 4 vCPUs, summing to 36 s.", "Its runs, timed or not, include those on the perfect crystal, and any on an element, but not those behind its hull of competing phases."]}}